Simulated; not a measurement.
{"formula": "PdPtSb4", "space_group": "P2_1/c", "property": "Bader charges", "method": {"name": "r²SCAN, with Bader's analysis of the density", "program": "our DFT code", "known_error": "In our tests on over 100 crystals, our DFT code's and VASP's mean charges of an element differed by 0.01 e in the median, and by about 0.3 e at most, in perchlorates, where our DFT code's match a calculation with all the electrons."}, "notes": ["Sites are numbered by element in the order of the structure's list, and are given only where an element's atoms differ by 0.05 e or more.", "A Bader charge is not an oxidation state: in a salt it's usually smaller, and in an alloy it also counts how the atoms share the space.", "Our own script averages the atoms' charges, and gives any maximum of the density on a bond between two like atoms of a non-metal or metalloid to those atoms.", "Electrons between the atoms, as in an electride, count as an atom's unless the density has a maximum there.", "The values leave out spin–orbit coupling."], "values": {"mean_charges_e": {"Pd": -0.53, "Pt": -0.89, "Sb": 0.35}, "charges_of_unlike_sites_e": {"Sb1": 0.33, "Sb2": 0.38}, "mean_basin_volumes_Å3": {"Pd": 19.8, "Pt": 22.9, "Sb": 23.9}}, "structure": {"cell": {"a": 6.514, "b": 6.516, "c": 6.513, "beta": 90.2}, "sites": [["Pd", "2a", 0, 0, 0], ["Pt", "2d", 0.5, 0, 0.5], ["Sb", "4e", 0.1256, 0.1264, 0.3759], ["Sb", "4e", 0.3751, 0.6245, 0.3742]], "relaxed_in": "r²SCAN", "starting_structure": "a calculated one from the Alexandria database"}, "ground_state": {"method": "r²SCAN", "program": "our DFT code", "energy_above_hull_meV_per_atom": 3, "magnetic_order": "none"}, "run_times": {"this_property": ["Our DFT code, r²SCAN single point with Bader charges (12 atoms, 320 k-points): 26 s on 16 vCPUs (AMD EPYC)."]}}